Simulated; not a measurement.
{"formula": "Mg3Rh3Ga2", "space_group": "Immm", "property": "orbital make-up of the electronic states", "method": {"name": "r²SCAN, with Löwdin's projections of the states", "program": "our DFT code", "known_error": "In our tests on 61 crystals, our DFT code and VASP agreed within 0.05 eV on a centre and 1 point on a share nine times in ten, but another choice of orbitals often changes a share by 10 to 60% of itself, and typically moves a centre by 0.1 eV, or by 0.3 for an early metal's d and 0.7 for a metal's p."}, "notes": ["Our DFT code projects the states on free atoms' orbitals, made orthogonal by Löwdin's method, and our own script averages over energy, so counts and shares are approximate.", "A shell's centre is the mean energy of the middle 80% of its filled states, over all its element's atoms, and its marks are the means around their 10% and 90% points. Its count includes its share of the bonds, so a formally empty shell has one too.", "Energies are from the Fermi level, and states are counted down to −12 eV, or −17 for Ga 4s and Ga 4p. A shell may have gaps between its marks, so its centre is a mean and needn't be a level. Weight in a distant band can pull a mark far out, and the centre too.", "Densities of states are of both spins, and are converged to about 5%, except beside narrow peaks and in dips. Those at the Fermi level are averaged over about 0.1 eV, so beside a steep edge they take in its tail.", "The rest of the states lies in shells that aren't named, such as most elements' outer s, or in no orbital, as between the atoms. Most metals' empty p shells aren't projected on, so their neighbours' counts and shares take in part of that weight."], "values": {"filled_shells": {"Rh 4d": {"electrons_per_atom": 8.7, "centre_eV": -2.33, "lower_mark_eV": -3.9, "upper_mark_eV": -1.1}, "Ga 4s": {"electrons_per_atom": 1.1, "centre_eV": -7.17, "lower_mark_eV": -10.5, "upper_mark_eV": -2.8}, "Ga 4p": {"electrons_per_atom": 2.4, "centre_eV": -4.08, "lower_mark_eV": -8.6, "upper_mark_eV": -1.0}}, "states_at_the_fermi_level_per_eV_per_atom": 0.21, "mean_states_per_eV_per_atom_in_ranges_from_the_fermi_level": {"−1.5 to 0 eV": 0.63, "−0.3 to 0 eV": 0.25, "0 to 0.3 eV": 0.24, "0 to 1.5 eV": 0.32}, "shares_at_the_fermi_level_percent": {"Rh 4d": 51, "Ga 4p": 18, "Ga 4s": 4, "the rest": 26}, "states_at_the_fermi_level_per_eV_per_atom_of_its_element": {"Rh 4d": 0.29, "Ga 4s": 0.034, "Ga 4p": 0.15}}, "structure": {"cell": {"a": 3.363, "b": 4.171, "c": 17.114}, "sites": [["Mg", "2a", 0, 0, 0], ["Mg", "4j", 0.5, 0, 0.3818], ["Rh", "2c", 0.5, 0.5, 0], ["Rh", "4j", 0.5, 0, 0.1417], ["Ga", "4i", 0, 0, 0.2509]], "relaxed_in": "r²SCAN", "starting_structure": "a calculated one from the Alexandria database"}, "ground_state": {"method": "r²SCAN", "program": "our DFT code", "energy_above_hull_meV_per_atom": 90, "magnetic_order": "none"}, "notes_on_the_results": {"notes": ["Within 1.5 eV of the Fermi level the density of states, per eV and atom and averaged over about 0.1 eV, is highest (1.63) at −1.45 eV. Within 1.5 eV of the Fermi level it is lowest (0.21) at the Fermi level."]}, "run_times": {"this_property": ["Our DFT code, r²SCAN single point with density of states (8 atoms, 11×11×11 k-mesh, 20×20×20 k-mesh for the density of states): 30 s on 16 vCPUs (AMD EPYC)."]}}